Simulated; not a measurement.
{"formula": "Pd2Se3", "space_group": "Pmmn", "property": "refractive index and optical absorption", "method": {"name": "r²SCAN+rVV10 by independent particles, moved to HSE06's gap, without excitons, local fields, phonons or spin–orbit coupling", "program": "dft", "known_error": "In our tests on 54 crystals with direct gaps over 1.2 eV, it missed the refractive index measured below the gap by 3% on average, while Abbe numbers were about a quarter too high, and absorption near the edge was often only half the measured."}, "notes": ["The onsets share the error of HSE06's gap. In our tests on nine compounds of Pd, Pt or Ir without moments, none an oxide, fluoride or chloride, HSE06 missed the measured gap by 0.3 eV on average, either way."], "caution": "Some of these results are doubtful; see the notes after them.", "values": {"refractive_index_at_long_wavelengths": 3.34, "electronic_permittivity": 11.2, "refractive_index_at_589_nm": 4.39, "refractive_index_at_589_nm_by_polarisation": {"along a": 4.7, "along b": 4.2, "along c": 4.28}, "birefringence_at_long_wavelengths": 0.353, "birefringence_at_589_nm": 0.501, "abbe_number": null, "onset_of_direct_absorption_at_1_per_μm_eV": 1.63, "onset_above_band_gap_eV": 0.74, "onset_of_direct_absorption_at_10_per_μm_eV": 1.91, "direct_absorption_at_589_nm_per_μm": 21, "efficiency_of_an_ideal_solar_cell_0.5_μm_thick_by_direct_absorption_percent": 14.5}, "structure": {"origin_choice": 2, "cell": {"a": 5.894, "b": 5.995, "c": 6.701}, "sites": [["Pd", "4c", 0, 0, 0], ["Se", "2a", 0.25, 0.25, 0.2043], ["Se", "4e", 0.25, 0.0516, 0.7129]], "relaxed_in": "r²SCAN+rVV10", "starting_structure": "a calculated one from the Open Quantum Materials Database"}, "ground_state": {"method": "r²SCAN+rVV10", "program": "dft", "energy_above_hull_meV_per_atom": 35, "magnetic_order": "none"}, "notes_on_the_results": {"notes": ["Every transition is moved up by 0.57 eV, which makes the least direct gap 1.02 eV, as in HSE06. The band gap in HSE06 is 0.89 eV, and without phonons nothing is absorbed between the two.", "The transition across r²SCAN+rVV10's least direct gap, at Γ, is forbidden or nearly so: its Kane energy 2|p|²/m is under 0.01 eV. The first transition at that point whose mean Kane energy is 1 eV or more lies 1.46 eV higher.", "Direct absorption that is under 1 per μm, but can still matter in a thick piece, begins at the least direct gap of 1.02 eV.", "The polarisations' onsets lie close together: their spread, from where one reaches 1 per μm to where all do, is 0.06 eV.", "Up to 8 eV, the mean ε₂, smoothed by 0.1 eV, has a peak of 16 at 2.7 eV.", "Light of 589 nm lies above the direct gap, so the index there is the real part of a complex one, which we haven't tested and which can change fast with the wavelength. The mean index rises by 0.0340 from 656 to 486 nm, for an Abbe number of 99.7, which doesn't count, since the crystal absorbs at or near those wavelengths.", "Sunlight (AM1.5G) offers 52.1 mA/cm² above the band gap of 0.89 eV, of which a film 500 nm thick on a mirror, with no reflection at its front, absorbs 26.8 by direct transitions. With only the radiative loss of a perfect absorber with that gap, a film's efficiency would be 14.5%. That is as uncertain as the absorption near the edge.", "The shift exceeds the gap that it corrects, so the strength of the absorption near the edge is uncertain. Local fields would lower the index and the absorption most for light polarised perpendicular to its layers. In our tests on four layered semiconductors, that index less the one within the layers was 0.2 to 0.6 too high, so a large birefringence may be half the real one, and a small one many times too small or of the wrong sign.", "The remaining notes are on the crystal's structure and ground state.", "In r²SCAN+rVV10, a gap as narrow as this crystal's is often half the real one, or less."]}, "run_times": {"this_property": ["HSE06 single point with band energies (10 atoms, 64 k-points, bands at 1 k-point): 27 s on 16 vCPUs (AMD EPYC).", "HSE06 single point (10 atoms, 64 k-points): 47 s on 16 vCPUs (AMD EPYC).", "r²SCAN+rVV10 single point with independent-particle optics (10 atoms, 150 k-points, 75-point k-mesh for the optics, 149 bands, k·p interpolation between the k-points): 81 s on 4 vCPUs (AMD EPYC).", "r²SCAN+rVV10 single point with independent-particle optics (10 atoms, 150 k-points, 1 k-point for the optics, 33 empty bands): 43 s on 4 vCPUs (AMD EPYC).", "Together these used 28 vCPU-minutes."]}}